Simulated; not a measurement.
{"formula": "CrTe2", "space_group": "Cmce", "property": "orbital make-up of the electronic states", "method": {"name": "r²SCAN+rVV10, with Löwdin's projections of the states", "program": "our DFT code", "known_error": "In our tests on 61 crystals, our DFT code and VASP agreed within 0.05 eV on a centre and 1 point on a share nine times in ten, but another choice of orbitals often changes a share by 10 to 60% of itself, and typically moves a centre by 0.1 eV, or by 0.3 for an early metal's d and 0.7 for a metal's p."}, "notes": ["Our DFT code projects the states on free atoms' orbitals, made orthogonal by Löwdin's method, and our own script averages over energy, so counts and shares are approximate.", "A shell's centre is the mean energy of the middle 80% of its filled states, over all its element's atoms, and its marks are the means around their 10% and 90% points. Its count includes its share of the bonds, so a formally empty shell has one too.", "Energies are from the Fermi level, and states are counted down to −17 eV. A shell may have gaps between its marks, so its centre is a mean and needn't be a level. Weight in a distant band can pull a mark far out, and the centre too.", "Densities of states are of both spins, and are converged to about 5%, except beside narrow peaks and in dips. Those at the Fermi level are averaged over about 0.1 eV, so beside a steep edge they take in its tail.", "The rest of the states lies in shells that aren't named, such as most elements' outer s, or in no orbital, as between the atoms. Most metals' empty p shells aren't projected on, so their neighbours' counts and shares take in part of that weight.", "These states are calculated without spin–orbit coupling, which would split Te 5p.", "The remaining notes are on the crystal's structure and ground state.", "r²SCAN+rVV10 can give a metal moments that are too large, or that the real one lacks, and can choose the wrong order.", "r²SCAN's large moments on Cr made several metals' volumes over 5% too large in our tests."], "caution": "The crystal's structure or ground state is in some doubt; see the notes after the results.", "values": {"filled_shells": {"Cr 3d": {"electrons_per_atom": 4.9, "centre_eV": -1.79, "lower_mark_eV": -4.0, "upper_mark_eV": -0.7}, "Te 5s": {"electrons_per_atom": 1.8, "centre_eV": -10.83, "lower_mark_eV": -11.8, "upper_mark_eV": -7.8}, "Te 5p": {"electrons_per_atom": 4.3, "centre_eV": -2.42, "lower_mark_eV": -4.3, "upper_mark_eV": -0.6}}, "states_at_the_fermi_level_per_eV_per_atom": 0.44, "mean_states_per_eV_per_atom_in_ranges_from_the_fermi_level": {"−1.5 to 0 eV": 1.13, "−0.3 to 0 eV": 0.55, "0 to 0.3 eV": 0.39, "0 to 1.5 eV": 0.25}, "shares_at_the_fermi_level_percent": {"Te 5p": 70, "Cr 3d": 26, "Te 5s": 2, "the rest": 3}, "states_at_the_fermi_level_per_eV_per_atom_of_its_element": {"Cr 3d": 0.34, "Te 5s": 0.013, "Te 5p": 0.46}}, "structure": {"cell": {"a": 3.831, "b": 6.601, "c": 12.615}, "sites": [["Cr", "4a", 0, 0, 0], ["Te", "8f", 0, 0.1663, 0.3769]], "relaxed_in": "r²SCAN+rVV10", "starting_structure": "a calculated one from the Alexandria database"}, "ground_state": {"method": "r²SCAN+rVV10", "program": "our DFT code", "energy_above_hull_meV_per_atom": 33, "magnetic_order": "ferromagnetic", "kind_of_order_is_decided_in_this_method": false}, "notes_on_the_results": {"notes": ["Within 1.5 eV of the Fermi level the density of states, per eV and atom and averaged over about 0.1 eV, is highest (1.86) at −1.35 eV. It stays above half of that from −2.68 to −0.53 eV, which reaches beyond those 1.5 eV. Within 1.5 eV of the Fermi level it is lowest (0.13) at +1.15 eV.", "The remaining notes are on the crystal's structure and ground state.", "Another structure of this formula, one from the Materials Project in space group P-3m1, lies 15 meV per atom below the crystal.", "The magnetic order is undecided, since the lowest states are too close to rank with confidence."]}, "run_times": {"this_property": ["Our DFT code, r²SCAN+rVV10 single point with density of states (6 atoms, 363 k-points, 2,400-point k-mesh for the density of states, spin-polarised): 44 s on 16 vCPUs (AMD EPYC)."]}}